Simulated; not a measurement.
{"formula": "PbInBr2F", "space_group": "Pmmn", "property": "refractive index and optical absorption", "method": {"name": "r²SCAN+rVV10 by independent particles, moved to HSE06's gap, without excitons, local fields, phonons or spin–orbit coupling", "program": "dft", "known_error": "In our tests on 54 crystals with direct gaps over 1.2 eV, it missed the refractive index measured below the gap by 3% on average, while Abbe numbers were about a quarter too high, and absorption near the edge was often only half the measured."}, "notes": ["Local fields would lower the index and the absorption most for light polarised perpendicular to its layers. In our tests on four layered semiconductors, that index less the one within the layers was 0.2 to 0.6 too high, so a large birefringence may be half the real one, and a small one many times too small or of the wrong sign. If p, d or f levels of Pb form a band edge, spin–orbit coupling mixes them, which can shrink the spread between polarisations.", "The onsets share the error of HSE06's gap. In our tests on ten halides of Tl or Pb, HSE06 without spin–orbit coupling missed the measured gap by 0.3 eV on average, either way.", "In our tests on five halides of Tl or Pb, HSE06's gap with the coupling was 0.4 to 1.0 eV narrower than the measured one.", "Coordinates of k are in the reciprocal axes of the conventional cell.", "The remaining notes are on the crystal's structure and ground state.", "Without spin–orbit coupling, the gap in r²SCAN+rVV10 of a halide of Tl or Pb is typically about 10% too narrow.", "With spin–orbit coupling a gap in r²SCAN+rVV10 is usually too narrow, so it needn't be nearer the real one than the gap without."], "caution": "Some of these results are doubtful; see the notes after them.", "structure": {"origin_choice": 2, "cell": {"a": 4.434, "b": 8.024, "c": 8.063}, "sites": [["Pb", "2a", 0.25, 0.25, 0.126], ["In", "2b", 0.25, 0.75, 0.4504], ["Br", "4e", 0.25, 0.502, 0.7914], ["F", "2a", 0.25, 0.25, 0.4059]], "relaxed_in": "r²SCAN+rVV10", "starting_structure": "a calculated one from the Alexandria database"}, "values": {"refractive_index_at_long_wavelengths": 2.25, "electronic_permittivity": 5.06, "refractive_index_at_589_nm": 2.4, "refractive_index_at_589_nm_by_polarisation": {"along a": 2.42, "along b": 2.47, "along c": 2.3}, "birefringence_at_long_wavelengths": 0.135, "birefringence_at_589_nm": 0.173, "abbe_number": 10, "onset_of_direct_absorption_at_1_per_μm_eV": 3.09, "onset_above_band_gap_eV": 0.09, "onset_of_direct_absorption_at_10_per_μm_eV": 3.55, "direct_absorption_at_589_nm_per_μm": 0, "efficiency_of_an_ideal_solar_cell_0.5_μm_thick_by_direct_absorption_percent": 3.4}, "ground_state": {"method": "r²SCAN+rVV10", "program": "dft", "energy_above_hull_meV_per_atom": 80, "magnetic_order": "none"}, "notes_on_the_results": {"notes": ["Every transition is moved up by 0.44 eV, which makes the least direct gap 3.05 eV, as in HSE06. The band gap in HSE06 is 3.01 eV, and without phonons nothing is absorbed between the two.", "The transition across r²SCAN+rVV10's least direct gap, at a point near k = (0.48, 0, 0.5), is allowed: its Kane energy 2|p|²/m is 1.85 eV, as a mean over polarisations (5.0 along a, 0.00 along b and 0.55 along c). That is summed over the 2 transitions within about 0.03 eV of the lowest. Another strong transition lies only 0.07 eV higher, and isn't counted.", "Some polarisation reaches 1 per μm at 3.06 eV, and at 3.32 eV all of them do, a spread of 0.26 eV. By axis, it is first reached at 3.06 eV along a, 3.32 eV along b and 3.26 eV along c.", "Up to 10 eV, the mean ε₂, smoothed by 0.1 eV, has peaks of 6.2 at 4.2 eV and 7.9 at 6.2 eV.", "Sunlight (AM1.5G) offers 1.8 mA/cm² above the band gap of 3.01 eV, of which a film 500 nm thick on a mirror, with no reflection at its front, absorbs 1.4. With only the radiative loss of a perfect absorber with that gap, a film's efficiency would be 3.4%.", "Spin–orbit coupling, which is left out, narrows the least direct gap by 0.32 eV, and may move the onsets by as much. The Abbe number would be lower, with the edge so near to blue light. A solar cell's efficiency could be far from this one.", "The remaining notes are on the crystal's structure and ground state.", "The crystal's relaxation began in space group P2_1/m with 10 atoms in the primitive cell, and ended within 0.03 Å of the higher symmetry of space group Pmmn."]}, "run_times": {"this_property": ["HSE06 single point with band energies (10 atoms, 45 k-points, bands at 8 k-points): 21 s on 16 vCPUs (Intel Xeon).", "r²SCAN+rVV10 single point with independent-particle optics (10 atoms, 60 k-points, 30-point k-mesh for the optics, 100 bands, k·p interpolation between the k-points): 67 s on 4 vCPUs (Intel Xeon).", "r²SCAN+rVV10 single point with independent-particle optics (10 atoms, 60 k-points, 1 k-point for the optics, 22 empty bands): 36 s on 4 vCPUs (Intel Xeon).", "Together these used 12 vCPU-minutes."]}}